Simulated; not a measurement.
{"material": "amorphous As₁₇Ge₁₆Se₆₇", "nominal_atomic_percent": {"As": 17.0, "Ge": 16.0, "Se": 67.0}, "how_its_cells_were_made": "A learned potential (a NEP) cooled 6 melts of about 100 atoms (starting temperature 1200 K) at 0.7 K/ps, under 0.3 GPa, and another, PET-MAD, annealed them. VASP, in r²SCAN+rVV10 without spin, then relaxed each glass's atoms and volume at 0 K. The melts were cooled under a load, which was chosen to bring six trial glasses near their measured densities. So fast a quench leaves more disorder than a real glass has, and the composition may really crystallise or unmix.", "cell": "Number 4 of 6. One cell's values scatter about the glass's.", "atoms_in_the_cell": {"As": 18, "Ge": 16, "Se": 69}, "structure": {"method": "A learned potential's quench, last relaxed in r²SCAN+rVV10 by our DFT code.", "cubic_cell_side_angstrom": 14.58, "positions_angstrom": {"As": [[9.67, 11.04, 5.03], [11.47, 0.75, 7.06], [14.41, 8.37, 2.68], [1.23, 5.26, 7.92], [10.74, 10.68, 14.32], [2.14, 14.15, 5.04], [4.13, 0.81, 7.46], [7.82, 4.86, 8.96], [8.25, 9.49, 12.16], [5.77, 11.3, 5.36], [1.08, 13.28, 11.27], [2.33, 10.74, 3.21], [9.0, 5.88, 14.44], [5.9, 8.39, 9.88], [11.4, 8.14, 5.0], [10.93, 3.55, 3.48], [12.89, 0.67, 3.75], [11.1, 13.42, 9.86]], "Ge": [[3.63, 2.03, 14.11], [0.11, 3.84, 4.52], [12.93, 6.14, 10.04], [14.33, 9.14, 8.73], [4.95, 13.52, 0.37], [11.15, 9.43, 10.45], [12.26, 14.13, 0.45], [6.33, 6.81, 1.45], [7.64, 12.38, 2.79], [1.27, 9.75, 6.09], [2.39, 11.46, 13.53], [3.74, 5.66, 13.95], [7.95, 4.68, 5.28], [3.3, 5.86, 10.87], [10.2, 4.53, 11.62], [11.26, 2.44, 0.12]], "Se": [[14.21, 8.07, 6.57], [3.17, 9.1, 4.87], [1.47, 5.58, 3.61], [6.13, 14.02, 7.54], [8.17, 8.05, 0.61], [3.41, 0.48, 1.33], [12.84, 10.8, 9.49], [5.22, 5.23, 12.13], [9.98, 13.51, 7.74], [5.72, 4.84, 4.47], [11.84, 10.39, 5.77], [4.24, 11.27, 0.44], [0.34, 1.9, 3.18], [11.1, 7.38, 9.19], [1.14, 9.44, 13.75], [1.54, 3.42, 6.39], [7.0, 4.69, 0.61], [4.24, 7.58, 0.63], [12.02, 8.26, 2.65], [9.97, 3.77, 9.39], [0.17, 7.59, 10.48], [0.52, 6.31, 1.6], [1.14, 13.46, 13.68], [7.12, 9.81, 6.75], [9.47, 2.93, 13.24], [7.17, 13.92, 1.08], [1.78, 6.05, 12.72], [9.45, 5.46, 3.59], [1.78, 2.19, 12.58], [13.34, 14.24, 5.89], [2.92, 11.65, 11.23], [8.37, 6.21, 7.07], [5.86, 9.65, 11.93], [8.65, 6.24, 12.05], [3.53, 7.92, 9.7], [9.97, 12.03, 2.73], [12.47, 4.41, 5.15], [12.49, 0.75, 9.22], [2.18, 0.85, 10.73], [1.62, 10.53, 8.28], [9.15, 8.78, 4.36], [2.44, 13.67, 7.41], [12.02, 4.26, 1.46], [9.51, 14.29, 11.46], [6.71, 3.05, 7.82], [10.33, 0.64, 1.35], [13.54, 13.4, 2.32], [8.51, 11.36, 13.63], [3.51, 3.93, 0.95], [11.46, 8.93, 12.77], [7.14, 13.29, 4.9], [3.99, 1.15, 5.07], [8.26, 2.49, 6.15], [5.79, 10.45, 8.63], [13.17, 1.37, 13.78], [9.08, 10.43, 10.0], [2.76, 4.09, 9.4], [0.38, 11.33, 4.56], [6.33, 10.38, 3.13], [12.04, 12.49, 13.34], [5.68, 1.71, 12.98], [6.12, 7.05, 3.84], [5.03, 14.04, 12.64], [13.61, 4.45, 8.54], [8.03, 1.02, 10.25], [14.1, 9.92, 0.79], [3.6, 12.72, 3.72], [6.28, 14.04, 9.88], [12.45, 5.07, 12.12]]}}, "density": {"method": "The volume that VASP's r²SCAN+rVV10 gave after the learned potential's quench.", "known_error": "It was about 4% under the measured density in 32 chalcogenide glasses and films.", "g_per_cm3": 4.26}, "thermal_conductivity": {"method": "Calculated by the harmonic theory of Allen and Feldman, in r²SCAN+rVV10 without spin, by our plane-wave PAW DFT code. That relaxed the cell's atoms again at its volume, to 0.003 eV/Å, and found its force constants by perturbation theory, at 300 eV and Γ. They were interpolated to 4×4×4 wavevectors, with the long-ranged forces of the Born charges. A mode's diffusivity sums its couplings to the others by the heat flux, and we gave that sum's delta function a Gaussian's standard deviation of 0.37 meV, which is four spacings of the lower half of the modes. The modes have Bose–Einstein statistics, and the structure is frozen at every temperature. Anharmonicity, the long free paths of sound waves, any electrons' heat and a film's interfaces are left out.", "known_error": "It usually reads low, and it failed its check on changes. For about 35 chalcogenide glasses and films at room temperature, it gave a median of about 0.75 of the measured value, and 0.6 to 1.15 for eight in ten. Most bulk selenides read about 0.7, as did Ge₂Sb₂Te₅, the best-measured film, while one laboratory's films and two Te-rich glasses mostly read high. It followed the changes among bulk Ge–Ga–Se glasses, but among like tellurides it did worse than assuming none. Other temperatures are unchecked, and many such glasses soften or crystallise below 600 K.", "at_300_k_w_per_m_k": 0.144, "along_x_y_and_z_at_300_k_w_per_m_k": [0.133, 0.136, 0.165], "by_temperature_w_per_m_k": {"100 K": 0.129, "150 K": 0.137, "200 K": 0.141, "250 K": 0.143, "300 K": 0.144, "400 K": 0.145, "500 K": 0.146, "600 K": 0.146}}, "dielectric_response": {"method": "Perturbation theory in r²SCAN+rVV10 by our DFT code, on one shifted k-point, with the ions' part from the harmonic modes at Γ. One soft mode can dominate that part in a cell.", "known_error": "These weren't checked against measurements, and defect levels in a quenched cell's gap can inflate them. In 99 chalcogenide cells the electronic constant was a median 6% above that of a method in VASP, and the static one 9%.", "electronic_dielectric_constant": 6.83, "static_dielectric_constant": 8.94, "mean_born_charges_e": {"As": 1.7, "Ge": 2.51, "Se": -1.03}}, "run_times": ["r²SCAN+rVV10 relaxation, perturbation theory with a field and Allen–Feldman sums in our DFT code (103 atoms): 1,119 s on 16 vCPUs (AMD EPYC)."]}